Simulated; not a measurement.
{"formula": "Sc3Pt2Zn3", "space_group": "P-62m", "property": "relaxed structure and formation energy", "method": {"name": "r²SCAN", "program": "dft", "known_error": "On alloys and other crystals with few anions or none in our tests, it missed measured formation enthalpies by 0.05 eV per atom and volumes by 1.5% on average. Its competing phases and elements may have used any of our builds. Put on one zero, their energies agreed within 0.13 meV per atom in nine of ten, but about one magnetic run in fifty ended in another state."}, "notes": ["A learned potential took the relaxation's first steps, and DFT finished it. No distortion of lower symmetry was looked for, except any that an order of spins or orbitals brings, so the crystal may be unstable against one.", "The values with spin–orbit coupling rest on a further run, with no atom moved. All the others leave it out.", "The hull is built from a list of measured and predicted phases of these elements, in the same method. Most of those were relaxed by a learned potential and then loosely by DFT, which in a few left the potential's cell as it was.", "In our tests the cohesive energies of 22 transition metals missed by 0.4 eV per atom on average, and a compound carries its elements' errors in proportion.", "The states at the Fermi level are averaged over about 0.1 eV.", "The formation energy is relative to hcp Sc (ferromagnetic in r²SCAN, unlike the real metal; the moments lower that metal by about 40 meV per Sc atom), fcc Pt and hcp Zn.", "Our list of phases has no other structure of this formula, so none was compared."], "values": {"formation_energy_eV_per_atom": -0.802, "energy_above_hull_meV_per_atom": 67, "cohesive_energy_eV_per_atom": 4.28, "band_gap_eV": 0.0, "states_at_fermi_level_per_eV_per_atom": 0.61, "unenhanced_sommerfeld_coefficient_mJ_per_K2_per_mol_of_atoms": 1.43, "density_g_per_cm3": 8.26, "volume_Å3_per_atom": 18.12, "magnetic_order": "none", "formation_energy_with_spin_orbit_eV_per_atom": -0.793, "band_gap_with_spin_orbit_eV": 0.0, "states_at_fermi_level_with_spin_orbit_per_eV_per_atom": 0.61, "dimensions_of_bonding": 3, "is_polar": false, "nearest_neighbours_Å": {"Zn–Zn": 2.71, "Sc–Pt": 2.72}, "neighbours": {"Sc": "4 Pt at 2.72 Å, 6 Zn (4 at 3.03 and 2 at 3.07 Å) and 2 Sc at 3.45 Å", "Pt": "6 Sc at 2.72 Å and 3 Zn at 2.78 Å", "Zn": "2 Zn at 2.71 Å, 2 Pt at 2.78 Å and 6 Sc (4 at 3.03 and 2 at 3.07 Å)"}, "shortest_distances_of_other_pairs_Å": {"Pt–Pt": 3.45}, "lowest_mixture_of_other_formulas": [{"formula": "ScPtZn", "space_group": "Cmcm", "share_of_atoms": 0.5, "formation_energy_eV_per_atom": -1.015, "structure_is_from": "the Materials Project"}, {"formula": "ScZn2", "space_group": "P6/mmm", "share_of_atoms": 0.25, "formation_energy_eV_per_atom": -0.407, "structure_is_by_analogy": true}, {"formula": "Sc3Pt2Zn", "space_group": "P-3m1", "share_of_atoms": 0.25, "formation_energy_eV_per_atom": -1.042, "structure_is_by_analogy": true}], "energy_above_that_mixture_meV_per_atom": 67}, "structure": {"cell": {"a": 6.97, "c": 3.446}, "sites": [["Sc", "3f", 0.4113, 0, 0], ["Pt", "2d", "1/3", "2/3", 0.5], ["Zn", "3g", 0.7754, 0, 0.5]], "relaxed_in": "r²SCAN", "before_relaxation": {"source": "a calculated one from the Alexandria database", "space_group": "P-62m", "cell": {"a": 7.007, "c": 3.478}, "sites": [["Sc", "3f", 0.4105, 0, 0], ["Pt", "2d", "1/3", "2/3", 0.5], ["Zn", "3g", 0.7753, 0, 0.5]]}}, "notes_on_the_results": {"notes": ["No lower state came from starting with parallel or opposed spins."]}, "run_times": {"relaxation_and_ground_state": ["The learned potential PET-MAD, first guess at the structure, which DFT may not use (8 atoms): 15 s on 4 vCPUs (AMD EPYC).", "r²SCAN single point, 9 runs: from 9 s (8 atoms, 250 k-points, light settings) to 41 s (8 atoms, 250 k-points, spin-polarised, light settings) on 4 vCPUs (AMD EPYC), summing to 3.0 min.", "r²SCAN single point, 3 runs (16 atoms, 180 k-points, spin-polarised, light settings): 23 to 27 s each on 16 vCPUs (AMD EPYC), summing to 74 s.", "r²SCAN relaxation (8 atoms, 297 k-points, 6 steps): 21 s on 4 vCPUs (AMD EPYC).", "r²SCAN relaxation (8 atoms, 686 k-points, 6 steps): 13 s on 16 vCPUs (AMD EPYC).", "r²SCAN single point with band energies (8 atoms, 432 k-points, bands at 158 k-points): 25 s on 4 vCPUs (AMD EPYC).", "r²SCAN single point with density of states (8 atoms, 225 k-points, 1,800-point k-mesh for the density of states): 19 s on 4 vCPUs (AMD EPYC).", "r²SCAN+SOC single point with density of states (8 atoms, 225 k-points, 1,800-point k-mesh for the density of states): 22 s on 16 vCPUs (AMD EPYC).", "Together these used 47 vCPU-minutes."]}}